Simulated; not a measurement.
{"formula": "Ni3Cu2", "space_group": "R-3m", "property": "relaxed structure and formation energy", "method": {"name": "r²SCAN", "program": "dft", "known_error": "On magnetic metals in our tests, it missed measured formation enthalpies by 0.08 eV per atom and volumes by 2% on average."}, "notes": ["A learned potential took the relaxation's first steps, and DFT finished it. No distortion of lower symmetry was looked for, except any that an order of spins or orbitals brings, so the crystal may be unstable against one.", "The hull is built from a list of measured and predicted phases of these elements, in the same method. Most of those were relaxed by a learned potential and then loosely by DFT, which in a few left the potential's cell as it was.", "In our tests the cohesive energies of 22 transition metals missed by 0.4 eV per atom on average, and a compound carries its elements' errors in proportion.", "The states at the Fermi level are averaged over about 0.1 eV.", "A label such as Ni1 counts that element's sites, in the structure's order.", "The formation energy is relative to ferromagnetic fcc Ni and fcc Cu.", "Our list of phases has no other structure of this formula, so none was compared.", "r²SCAN can give a metal moments that are too large, or that the real one lacks, and can choose the wrong order."], "caution": "Some of these results are doubtful; see the notes after them.", "structure": {"cell": {"a": 2.482, "c": 30.509}, "sites": [["Ni", "3a", 0, 0, 0], ["Ni", "6c", 0, 0, 0.3984], ["Cu", "6c", 0, 0, 0.2009]], "relaxed_in": "r²SCAN", "before_relaxation": {"source": "a calculated one from the Alexandria database", "space_group": "R-3m", "cell": {"a": 2.51, "c": 30.907}, "sites": [["Ni", "3a", 0, 0, 0], ["Ni", "6c", 0, 0, 0.3985], ["Cu", "6c", 0, 0, 0.201]]}}, "values": {"formation_energy_eV_per_atom": 0.02, "energy_above_hull_meV_per_atom": 20, "cohesive_energy_eV_per_atom": 4.33, "band_gap_eV": 0.0, "states_at_fermi_level_per_eV_per_atom": 0.67, "unenhanced_sommerfeld_coefficient_mJ_per_K2_per_mol_of_atoms": 1.57, "density_g_per_cm3": 9.28, "volume_Å3_per_atom": 10.85, "magnetic_order": "antiferromagnetic", "kind_of_order_is_decided_in_this_method": false, "net_moment_μB_per_formula_unit": 0.0, "dimensions_of_bonding": 3, "is_polar": false, "nearest_neighbours_Å": {"Ni–Ni": 2.45, "Cu–Cu": 2.48}, "neighbours": {"Ni1": "12 Ni (6 at 2.45 and 6 at 2.48 Å) [cuboctahedron]", "Ni2": "9 Ni (3 at 2.45 and 6 at 2.48 Å) and 3 Cu at 2.51 Å [cuboctahedron]", "Cu": "9 Cu (6 at 2.48 and 3 at 2.53 Å) and 3 Ni at 2.51 Å [cuboctahedron]"}, "lowest_mixture_of_other_formulas": [{"formula": "Ni", "share_of_atoms": 0.6}, {"formula": "Cu", "share_of_atoms": 0.4}], "energy_above_that_mixture_meV_per_atom": 20}, "notes_on_the_results": {"notes": ["The relaxed crystal is itself among the listed phases, one from Alexandria.", "The magnetic order is undecided, since the lowest states are too close to rank with confidence."]}, "run_times": {"relaxation_and_ground_state": ["The learned potential PET-OMat, first guess at the structure, which DFT may not use (5 atoms): 10 s on 4 vCPUs (AMD EPYC).", "r²SCAN single point, 9 runs: from 5 s (5 atoms, 1,024 k-points, light settings) to 4.0 min (5 atoms, 1,024 k-points, spin-polarised, light settings) on 4 vCPUs (Intel Xeon), summing to 9.0 min.", "r²SCAN single point, 6 runs (spin-polarised): from 22 s (10 atoms, 512 k-points, light settings) to 2.5 min (20 atoms, 400 k-points, light settings) on 16 vCPUs (Intel Xeon), summing to 6.0 min.", "r²SCAN relaxation (5 atoms, 675 k-points, spin-polarised, 5 steps): 84 s on 4 vCPUs (Intel Xeon).", "r²SCAN single point with band energies (10 atoms, 800 k-points, bands at 266 k-points, spin-polarised): 84 s on 16 vCPUs (Intel Xeon).", "Together these used 2.7 vCPU-hours."]}}